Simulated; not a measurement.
{"layers_of": "CH3O", "formula": "CH3O", "series": "Only the coverage changes.", "face": "θ-CuAl₂(001)", "about": "Part of a network of reactions for the thermal atomic layer deposition of CuAl2 on itself. The slab was cut from the crystal at rev-vdW-DF2's lattice (a = 6.044, c = 4.870 Å), and is 7.1 Å thick, with its lowest 55% of atoms held and Al outermost. In rev-vdW-DF2 it had the lowest surface energy of 29 endings of 9 low-index faces that aren't polar, each in its smallest cell, at chemical potentials midway between those of the film's equilibria with its two neighbouring solids. In rev-vdW-DF2's tests of this slab with Cl, CO and an adatom, a finer k-mesh than the energies' moved an energy of adsorption by up to 0.07 eV (5.8%), a wider cell (where the site was the same) by 0.02 eV (1.8%), and more held layers by 0.10 eV (8.0%), where the percentages are of those energies' mean size. The film is taken to be this form of the crystal, though it may grow in another, or be amorphous.", "method": "Plane-wave PAW DFT in our DFT code. rev-vdW-DF2 made the structures and vibrations, from starts that learned potentials proposed, and r²SCAN+rVV10, optB88-vdW and RPBE are single points on those structures. optB88-vdW is close kin to rev-vdW-DF2, so their agreement shows little. RPBE has no dispersion, so it binds large fragments too weakly, to the slab and to each other. A star marks what is adsorbed. Energies are electronic, with no zero-point energy unless they say so. PET-MAD ran with D3 dispersion. The slab is Al64Cu24, with its lowest 48 atoms held, in a cell of 1.46 nm² by 25 Å, with a dipole correction. Its k-mesh is 3×3 for structures and 3×3 for energies, which are extrapolated from a Gaussian smearing of 0.2 eV. Each energy had a search for lower electronic states. rev-vdW-DF2's also tested for a magnet, and the other methods have spin only where it found one. Each layer is the lowest that was found with every copy whole and touching the slab, and with no atom of the slab over about 1.8 Å from its site. It has to repeat with the cell, so an order that doesn't fit is missed. Copies may not come within bonding distance, of about 1.25 single bonds, except by metal, Si or B atoms, or as bare P. Nothing here tests a layer against breaking up, or against a compound of the film.", "known_errors": ["Against 9 binding energies of H, O and small molecules on Ru, Rh and Ir, derived from measurements, the mean absolute error was 0.33 eV (29% of the mean size) in rev-vdW-DF2, 0.49 (43%) in r²SCAN+rVV10, 0.33 (29%) in optB88-vdW and 0.29 (25%) in RPBE. In rev-vdW-DF2, all of them were too strong. RPBE's error is mostly that of NH₃ and two alkanes, which it binds too weakly or not at all. In rev-vdW-DF2, 7 differences between them of over 0.2 eV (0.61 on average) were 25% off, and 100% had the right sign. So rev-vdW-DF2 missed our pass mark (0.2 eV and 25%, with differences under 50% off and 85% right in sign). Trends between faces are barely tested. No measured case had a halogen, a precursor or a large ligand, or was on Mo or a compound.", "Against the 7 densest layers seen in vacuum on Ru and Rh, the mean absolute error was 0.10 of a layer (17% of the mean size) in rev-vdW-DF2, 0.14 (23%) in r²SCAN+rVV10, 0.10 (17%) in optB88-vdW and 0.08 (14%) in RPBE. Ours end where one more molecule binds by under 30 kT, partly at assumed temperatures, and Cl's and Br's were 56% and 31% too dense in rev-vdW-DF2, though slow sticking may limit the measured ones. Against 2 measured falls of binding with coverage on Ru, the mean absolute error was 0.18 eV (41% of the mean size) in rev-vdW-DF2, 0.15 (34%) in r²SCAN+rVV10, 0.18 (40%) in optB88-vdW and 0.07 (16%) in RPBE. So rev-vdW-DF2 met our pass mark (20% in the layers, and 0.2 eV and 50% in the falls). No measured case was of a large ligand, or on Mo or a compound.", "For 42 random fragments and faces, a search twice as long from another seed differed by 0.010 eV a copy on average over 216 counts (4% of their mean change with coverage), and 0.24 at worst, where no atom of the slab had moved by over 0.8 Å. Where one had, it was 0.037 eV a copy on average over 69 counts (11% of their mean change with coverage), and 0.23 at worst.", "In 54 random cases with no spin in the narrower cells, VASP's r²SCAN+rVV10 gave the changes in a copy's mean energy with coverage within 0.011 eV of this program's on average (2.4% of their mean size), and 0.05 eV at worst."], "search": "At each count the learned potential PET-MAD began 64 to 128 relaxations, of ordered and random arrangements and of changes to the lowest. Another learned potential also ranked the lowest, with short anneals. DFT relaxed up to 4 of each count, and a lower one may exist.", "reaction": "CH4(g) + H2O(g) → CH3O* + 1.5 H2(g)", "how_to_read": "A further copy's energy is the mean for those added since the row before. Structures have z from the clean slab's highest atom, and leave out H. Distances between copies leave out H. Only the last listed copy vibrates, with everything else still, and it needn't be a typical one.", "clean_face_in_rev-vdW-DF2": {"sides_Å": [[12.09, 0.0], [0.0, 12.09]], "repeats_of_its_smallest_cell": 4, "work_function_eV": 4.06, "highest_atoms_Å": "Al 0.95 2.08 -2.29; Al 0.95 8.12 -2.29; Al 6.99 2.08 -2.29; Al 6.99 8.12 -2.29; Al 2.08 5.10 -2.29; Al 2.08 11.14 -2.29; Al 8.12 5.10 -2.29; Al 8.12 11.14 -2.29; Al 3.97 0.94 -2.29; Al 3.97 6.99 -2.29; Al 10.01 0.95 -2.29; Al 10.01 6.99 -2.29; Al 5.10 3.97 -2.29; Al 5.10 10.01 -2.29; Al 11.14 3.97 -2.29; Al 11.14 10.01 -2.29; Cu 3.02 3.02 -0.98; Cu 3.02 9.07 -0.98; Cu 9.07 3.02 -0.98; Cu 9.07 9.07 -0.98; Cu 0.00 0.00 -0.98; Cu 0.00 6.04 -0.98; Cu 6.05 0.00 -0.98; Cu 6.04 6.05 -0.98; Al 3.95 5.12 0.00; Al 3.95 11.16 0.00; Al 9.99 5.12 0.00; Al 9.99 11.16 0.00; Al 5.12 2.09 0.00; Al 5.12 8.14 0.00; Al 11.16 2.09 0.00; Al 11.16 8.14 0.00; Al 0.93 3.95 0.00; Al 0.92 9.99 0.00; Al 6.97 3.95 0.00; Al 6.97 9.99 0.00; Al 2.10 0.93 0.00; Al 2.10 6.97 0.00; Al 8.14 0.93 0.00; Al 8.14 6.97 0.00"}, "layers": [{"copies": 1, "per_nm²": 0.7, "each_further_copy_eV": {"rev-vdW-DF2": -0.45, "r²SCAN+rVV10": -0.57, "optB88-vdW": -0.58, "RPBE": 0.22, "range": "0.80 eV, 176% of their mean size (0.13 eV without RPBE)", "signs": "differ, but only by RPBE's"}, "in_rev-vdW-DF2": {"copies_by_their_bonds": {"O to 2 Al": 1}, "bonds_to_the_slab_Å": {"O–Al": "1.89"}, "mean_bader_charge_e": -0.97, "work_function_eV": 3.7, "largest_move_of_a_slab_atom_Å": 0.2, "the_last_copy's_wavenumbers_cm-1": "51 69 130 187 305 373 972 1124 1148 1418 1437 1437 2915 2994 3024", "structure_Å": "C 2.69 11.76 2.51; O 3.05 12.12 1.15"}}, {"copies": 4, "per_nm²": 2.7, "each_further_copy_eV": {"rev-vdW-DF2": -0.33, "r²SCAN+rVV10": -0.43, "optB88-vdW": -0.46, "RPBE": 0.37, "range": "0.83 eV, 209% of their mean size (0.13 eV without RPBE)", "signs": "differ, but only by RPBE's"}, "mean_of_all_copies_eV": {"rev-vdW-DF2": -0.36, "r²SCAN+rVV10": -0.47, "optB88-vdW": -0.49, "RPBE": 0.33}, "in_rev-vdW-DF2": {"copies_by_their_bonds": {"O to 2 Al": 4}, "bonds_to_the_slab_Å": {"O–Al": "1.89 to 1.90"}, "to_the_nearest_other_copy_Å": "4.37", "mean_bader_charge_e": -0.99, "work_function_eV": 2.79, "largest_move_of_a_slab_atom_Å": 0.36, "the_last_copy's_wavenumbers_cm-1": "63 82 131 189 302 362 983 1123 1148 1414 1431 1436 2897 2972 3001", "structure_Å": "C 3.39 6.45 2.46; O 2.88 6.11 1.16; C 0.36 2.62 2.46; O -0.14 2.96 1.16; C 9.43 6.45 2.46; O 8.93 6.11 1.16; C 6.41 2.61 2.46; O 5.91 2.96 1.16"}}, {"copies": 6, "per_nm²": 4.1, "each_further_copy_eV": {"rev-vdW-DF2": -0.33, "r²SCAN+rVV10": -0.22, "optB88-vdW": -0.5, "RPBE": 0.38, "range": "0.88 eV, 246% of their mean size (0.28 eV without RPBE)", "signs": "differ, but only by RPBE's"}, "mean_of_all_copies_eV": {"rev-vdW-DF2": -0.35, "r²SCAN+rVV10": -0.39, "optB88-vdW": -0.49, "RPBE": 0.35}, "in_rev-vdW-DF2": {"copies_by_their_bonds": {"O to 2 Al": 6}, "bonds_to_the_slab_Å": {"O–Al": "1.88 to 2.03"}, "to_the_nearest_other_copy_Å": "2.93 to 4.31", "mean_bader_charge_e": -0.98, "work_function_eV": 2.58, "largest_move_of_a_slab_atom_Å": 0.58, "the_last_copy's_wavenumbers_cm-1": "94 116 146 224 287 341 982 1122 1146 1402 1431 1441 2870 2948 2979", "structure_Å": "C 9.34 6.62 2.48; O 9.18 6.00 1.18; C 9.35 0.58 2.48; O 9.18 -0.04 1.19; C 5.61 3.43 2.45; O 5.99 2.93 1.16; C 5.62 9.47 2.45; O 5.99 8.97 1.16; C 11.60 3.93 2.90; O 11.73 4.64 1.66; C 11.60 9.97 2.90; O 11.74 10.68 1.67"}}, {"copies": 8, "per_nm²": 5.5, "mean_of_all_copies_eV": {"rev-vdW-DF2": -0.39, "r²SCAN+rVV10": -0.4, "optB88-vdW": -0.55, "RPBE": 0.33}, "in_rev-vdW-DF2": {"copies_by_their_bonds": {"O to 2 Al": 7, "O to 1 Al": 1}, "bonds_to_the_slab_Å": {"O–Al": "1.78 to 1.95"}, "to_the_nearest_other_copy_Å": "2.81 to 4.07", "mean_bader_charge_e": -0.96, "work_function_eV": 2.52, "largest_move_of_a_slab_atom_Å": 1.15, "the_last_copy_is_bonded": "O to 2 Al", "the_last_copy's_wavenumbers_cm-1": "41 132 159 222 305 354 974 1119 1144 1406 1427 1441 2906 2973 2989", "structure_Å": "C 2.33 10.04 2.94; O 1.34 10.58 2.12; C 9.59 0.29 2.44; O 9.20 -0.16 1.13; C 0.29 5.73 2.89; O 0.06 4.65 1.96; C 8.91 5.45 2.50; O 9.47 5.75 1.21; C 6.33 8.60 2.44; O 5.83 8.95 1.14; C 1.01 1.62 3.05; O 1.71 2.06 1.88; C 3.50 4.37 3.03; O 2.94 4.59 1.73; C 6.41 2.38 2.40; O 5.86 2.90 1.17"}}, {"copies": 10, "per_nm²": 6.8, "mean_of_all_copies_eV": {"rev-vdW-DF2": -0.35, "r²SCAN+rVV10": -0.36, "optB88-vdW": -0.52, "RPBE": 0.41}, "in_rev-vdW-DF2": {"copies_by_their_bonds": {"O to 2 Al": 10}, "bonds_to_the_slab_Å": {"O–Al": "1.88 to 2.05"}, "to_the_nearest_other_copy_Å": "2.77 to 3.01", "mean_bader_charge_e": -0.96, "work_function_eV": 2.15, "largest_move_of_a_slab_atom_Å": 0.78, "the_last_copy's_wavenumbers_cm-1": "78 120 164 220 285 329 984 1121 1141 1404 1432 1434 2893 2953 2979", "structure_Å": "C 3.21 4.69 2.74; O 2.61 4.91 1.45; C 6.58 8.63 2.39; O 5.89 8.97 1.17; C 11.17 9.53 2.91; O 10.47 9.39 1.68; C 9.48 0.55 2.41; O 9.13 -0.09 1.16; C -0.17 5.62 2.96; O -0.35 4.66 1.92; C 8.48 5.05 3.03; O 8.74 4.32 1.83; C 3.54 12.22 2.46; O 2.95 12.10 1.16; C 0.80 2.00 3.01; O 1.55 2.38 1.86; C 6.40 2.34 2.43; O 6.17 3.09 1.22; C 3.06 8.41 2.77; O 3.24 7.61 1.60"}}, {"copies": 12, "per_nm²": 8.2, "mean_of_all_copies_eV": {"rev-vdW-DF2": -0.38, "r²SCAN+rVV10": -0.37, "optB88-vdW": -0.56, "RPBE": 0.45}, "in_rev-vdW-DF2": {"copies_by_their_bonds": {"O to 2 Al": 12}, "bonds_to_the_slab_Å": {"O–Al": "1.86 to 2.02"}, "to_the_nearest_other_copy_Å": "2.69 to 3.04", "work_function_eV": 1.9, "largest_move_of_a_slab_atom_Å": 1.71, "the_last_copy's_wavenumbers_cm-1": "153 168 231 263 318 456 1002 1128 1152 1405 1423 1445 2886 2945 2975", "structure_Å": "C 5.99 2.51 2.46; O 5.92 3.01 1.13; C 8.09 4.85 3.05; O 7.22 5.24 1.99; C 8.28 8.17 3.59; O 8.43 7.69 2.25; C 2.32 12.11 2.43; O 2.96 12.19 1.15; C 5.10 10.27 3.00; O 4.22 9.91 1.94; C 11.51 6.29 2.86; O 11.53 7.46 2.04; C 2.97 4.02 2.45; O 2.51 4.84 1.38; C 2.13 8.08 3.34; O 2.39 7.70 1.98; C 5.02 6.73 3.48; O 5.35 7.37 2.24; C 11.73 2.89 2.50; O 12.14 3.05 1.14; C 8.36 -0.09 2.38; O 9.04 0.04 1.13; C 11.10 10.21 2.97; O 10.26 9.82 1.89"}}, {"copies": 13, "per_nm²": 8.9, "mean_of_all_copies_eV": {"rev-vdW-DF2": -0.28, "r²SCAN+rVV10": -0.28, "optB88-vdW": -0.46, "RPBE": 0.59}, "in_rev-vdW-DF2": {"copies_by_their_bonds": {"O to 2 Al": 13}, "bonds_to_the_slab_Å": {"O–Al": "1.86 to 2.06"}, "to_the_nearest_other_copy_Å": "2.59 to 3.05", "work_function_eV": 1.83, "largest_move_of_a_slab_atom_Å": 1.42, "the_last_copy's_wavenumbers_cm-1": "152 213 261 284 324 446 980 1132 1151 1407 1433 1444 2908 2970 3021", "structure_Å": "C 6.34 2.34 2.35; O 6.11 3.08 1.14; C 8.68 4.54 2.67; O 8.46 5.03 1.35; C 8.43 8.03 3.35; O 8.67 7.83 1.95; C 2.29 12.08 2.42; O 2.98 12.23 1.16; C 4.84 10.30 3.13; O 4.25 9.92 1.89; C 11.48 6.51 2.81; O 11.71 7.58 1.91; C 3.24 3.91 2.38; O 2.71 4.80 1.39; C 2.50 7.63 3.24; O 2.64 7.61 1.82; C 5.55 6.34 2.84; O 5.68 7.50 2.00; C 10.34 1.01 3.09; O 11.02 0.80 1.85; C 12.32 3.30 2.68; O 12.34 3.16 1.25; C 7.81 -0.72 2.15; O 8.69 -0.13 1.19; C 11.52 10.06 3.19; O 10.51 10.05 2.17"}}, {"copies": 14, "per_nm²": 9.6, "mean_of_all_copies_eV": {"rev-vdW-DF2": -0.19, "r²SCAN+rVV10": -0.21, "optB88-vdW": -0.38, "RPBE": 0.69}, "in_rev-vdW-DF2": {"copies_by_their_bonds": {"O to 2 Al": 11, "O to 1 Al": 2, "O to 3 Al": 1}, "bonds_to_the_slab_Å": {"O–Al": "1.78 to 2.23"}, "to_the_nearest_other_copy_Å": "2.60 to 2.82", "work_function_eV": 1.93, "largest_move_of_a_slab_atom_Å": 1.5, "the_last_copy_is_bonded": "O to 2 Al", "the_last_copy's_wavenumbers_cm-1": "212 250 312 323 350 530 989 1124 1153 1411 1447 1447 2918 3000 3039", "structure_Å": "C 4.65 5.92 3.05; O 4.50 6.05 1.63; C 7.78 10.48 3.60; O 7.63 10.45 2.18; C 8.52 5.07 3.20; O 7.65 4.54 2.26; C 5.39 2.82 2.42; O 5.67 3.33 1.08; C 1.29 10.08 3.47; O 1.47 10.28 2.06; C 10.79 8.21 2.49; O 11.55 8.60 1.34; C 11.32 3.52 2.35; O 12.18 3.19 1.24; C 1.50 6.51 2.65; O 1.62 5.84 1.39; C 2.86 0.75 2.48; O 2.95 0.20 1.16; C 8.14 1.19 2.40; O 8.71 0.58 1.23; C 11.05 12.20 2.73; O 10.68 11.01 2.00; C 1.95 3.39 4.12; O 2.33 3.74 2.83; C 4.47 9.76 3.42; O 4.55 10.46 2.17; C 6.92 7.72 2.22; O 5.99 8.43 1.40"}}, {"copies": 16, "per_nm²": 10.9, "mean_of_all_copies_eV": {"rev-vdW-DF2": -0.07, "r²SCAN+rVV10": -0.07, "optB88-vdW": -0.25, "RPBE": 0.85}, "in_rev-vdW-DF2": {"copies_by_their_bonds": {"O to 2 Al": 12, "O to 1 Al": 4}, "bonds_to_the_slab_Å": {"O–Al": "1.75 to 2.07"}, "to_the_nearest_other_copy_Å": "2.58 to 2.87", "mean_bader_charge_e": -0.91, "work_function_eV": 2.39, "largest_move_of_a_slab_atom_Å": 1.54, "the_last_copy_is_bonded": "O to 2 Al", "the_last_copy's_wavenumbers_cm-1": "185 223 240 295 312 443 987 1120 1138 1414 1441 1464 2951 3010 3039", "structure_Å": "C 10.09 0.87 2.12; O 9.18 0.21 1.22; C 9.35 7.01 3.09; O 9.25 7.44 1.73; C 4.50 3.92 2.06; O 5.40 3.15 1.26; C 0.90 2.15 2.11; O 0.30 2.96 1.09; C 3.95 1.73 4.10; O 3.90 1.31 2.77; C 4.12 7.47 4.08; O 3.85 7.56 2.71; C 10.07 10.16 2.96; O 10.41 9.95 1.59; C 0.51 8.11 2.95; O 0.17 7.92 1.55; C 1.08 11.46 3.47; O 1.03 10.84 2.23; C 2.01 5.24 3.11; O 1.46 5.49 1.81; C 6.76 9.28 2.31; O 6.19 8.62 1.15; C 3.89 10.41 3.21; O 4.18 10.14 1.85; C 10.83 4.30 3.16; O 10.27 4.72 1.97; C 7.88 3.08 2.91; O 7.95 2.83 1.50; C 6.55 6.02 2.68; O 7.29 5.54 1.55; C 6.75 0.32 3.48; O 6.53 0.66 2.11"}}], "denser_layers": "With 17 copies PET-MAD's relaxations left no such layer: one of the slab's atoms left its site (32 starts). DFT didn't try that count. So the last row is where the search ended, and a real layer may saturate before or after it.", "unevenness": "In rev-vdW-DF2 these counts lie above patches of a thinner and a denser layer: 6 (0.24 eV a cell), 10 (0.27 eV a cell). Either the copies gather into islands, or the denser layer rebuilds the face, or the cell or the search missed a lower arrangement.", "lower_structures": ["In rev-vdW-DF2, with 13 in the cell, a start in which one of the slab's atoms left its site ended 0.69 eV a cell lower, so that layer is at best metastable."], "whether_the_methods_agree_on_further_copies": {"margin_eV": 0.05, "on_each_member's_sign": {"agree": 0, "disagree": 3}, "on_each_pair's_order": {"agree": 2, "disagree": 0, "too_close_to_tell": 1}}, "doubts": ["Some of these results are doubtful; see the notes after them."], "notes_on_the_results": {"doubts": ["With 8, 12, 13, 14, 16 in the cell, atoms of the slab move by up to 1.7 Å, which the listed structures don't show. So those energies include a lifting of atoms or a rebuilding of the face, which wasn't searched for itself. They can lie several eV a cell above the lowest, so no further copy's energy is listed between such a row and the next."]}, "run_times": ["a search for a fragment's layers with the learned potential PET-MAD (188 atoms): 5,729 s on 16 vCPUs (AMD EPYC).", "anneals by molecular dynamics, and relaxations with a learned potential, and not DFT, 9 runs (93 to 168 atoms): 74 to 207 s each on one shared H100.", "relaxations with a learned potential, and not DFT, 9 runs (93 to 168 atoms): 2 to 3 s each on one shared H100.", "rev-vdW-DF2 relaxation of a slab in our DFT code, 37 runs (88 to 168 atoms): 45 to 575 s each on 16 vCPUs (AMD EPYC).", "rev-vdW-DF2 single point on a slab in our DFT code, with a search for lower electronic states, 11 runs (88 to 168 atoms): 29 to 456 s each on 16 vCPUs (AMD EPYC).", "r²SCAN+rVV10 single point on a slab in our DFT code, with a search for lower electronic states, 10 runs (88 to 168 atoms): 112 to 177 s each on 16 vCPUs (AMD EPYC).", "optB88-vdW single point on a slab in our DFT code, with a search for lower electronic states, 10 runs (88 to 168 atoms): 32 to 69 s each on 16 vCPUs (AMD EPYC).", "RPBE single point on a slab in our DFT code, with a search for lower electronic states, 10 runs (88 to 168 atoms): 34 to 59 s each on 16 vCPUs (AMD EPYC).", "rev-vdW-DF2 force constants of an adsorbate by finite differences in our DFT code, 9 runs (93 to 168 atoms): 522 to 1,047 s each on 16 vCPUs (AMD EPYC)."]}